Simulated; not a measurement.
{"formula": "Ni31Si12", "space_group": "P321", "property": "relaxed structure and ground state", "method": {"name": "optB88-vdW", "program": "VASP 6.6.1", "in_general": "The crystal is relaxed with density functional theory in VASP, a plane-wave PAW code, using optB88-vdW, a nonlocal van der Waals functional, with spin. DFT starts from a learned potential's guess (PET-MAD or PET-OMat) where that lies near the starting structure, and from the starting structure too where the guess goes far. A few collinear magnetic orders are tried wherever a moment survives, and the relaxation keeps the starting symmetry unless such an order lowers it. All this is at 0 K, for perfectly ordered crystals, without zero-point energy, spin–orbit coupling or a Hubbard U. VASP gives the energies, forces and stresses, and our own optimiser moves the atoms and the cell, with the stress corrected for the finite cutoff."}, "values": {"volume_Å3_per_atom": 11.05, "density_g_per_cm3": 7.53, "formation_energy_eV_per_atom": -0.42, "band_gap_eV": 0.0, "magnetic_order": "none"}, "structure": {"cell": {"a": 6.676, "c": 12.314}, "sites": [["Ni", "1a", 0, 0, 0], ["Ni", "2c", 0, 0, 0.4034], ["Ni", "2d", "1/3", "2/3", 0.0674], ["Ni", "2d", "1/3", "2/3", 0.5736], ["Ni", "6g", 0.0343, 0.3573, 0.195], ["Ni", "6g", 0.0376, 0.7027, 0.6978], ["Ni", "6g", 0.0637, 0.6924, 0.9039], ["Ni", "6g", 0.0805, 0.4131, 0.4049], ["Si", "2c", 0, 0, 0.2085], ["Si", "2d", "1/3", "2/3", 0.2736], ["Si", "2d", "1/3", "2/3", 0.7747], ["Si", "3e", 0.3518, 0, 0], ["Si", "3f", 0.6807, 0, 0.5]], "relaxed_in": "optB88-vdW", "starting_structure": "a measured one from the Crystallography Open Database", "before_relaxation": {"space_group": "P321", "cell": {"a": 6.671, "c": 12.288}, "sites": [["Ni", "1a", 0, 0, 0], ["Ni", "2c", 0, 0, 0.4049], ["Ni", "2d", "1/3", "2/3", 0.0667], ["Ni", "2d", "1/3", "2/3", 0.5717], ["Ni", "6g", 0.034, 0.358, 0.1935], ["Ni", "6g", 0.038, 0.702, 0.6983], ["Ni", "6g", 0.064, 0.691, 0.9046], ["Ni", "6g", 0.079, 0.413, 0.4036], ["Si", "2c", 0, 0, 0.213], ["Si", "2d", "1/3", "2/3", 0.274], ["Si", "2d", "1/3", "2/3", 0.775], ["Si", "3e", 0.349, 0, 0], ["Si", "3f", 0.682, 0, 0.5]]}}, "measured": ["Measured at an unlisted temperature: a = 6.671 Å and c = 12.288 Å (Frank and Schubert, Acta Crystallographica B 27, 916, 1971; COD 2106046). The relaxed volume is 0.4% larger. In the measured cell, the relaxed fractional coordinates put every atom within 0.06 Å of its measured place."], "notes_on_the_results": {"notes": ["Relaxed Ni₃₁Si₁₂: space group P321, 43 atoms in the primitive cell, 11.05 Å³ per atom, 7.53 g/cm³", "Neighbours: Ni1 has 5 Si (3 at 2.35 and 2 at 2.57 Å) and 6 Ni at 2.58 Å. Ni2 has 7 Ni (1 at 2.38, 3 at 2.46 and 3 at 2.53 Å) and 4 Si (1 at 2.40 and 3 at 2.44 Å). Ni3 has 4 Si (3 at 2.32 and 1 at 2.54 Å) and 9 Ni (3 at 2.56, 3 at 2.57 and 3 at 2.76 Å). Ni4 has 4 Si (3 at 2.45 and 1 at 2.48 Å) and 9 Ni (3 at 2.55, 3 at 2.60 and 3 at 2.68 Å). Ni5 has 4 Si (1 at 2.25, 1 at 2.29 and 2 at 2.41 Å) and 8 Ni at 2.46 to 2.72 Å [anticuboctahedron]. Ni6 has 4 Si at 2.31 to 2.50 Å and 9 Ni at 2.46 to 2.81 Å. Ni7 has 4 Si at 2.32 to 2.68 Å and 8 Ni at 2.46 to 2.76 Å. Ni8 has 3 Si (1 at 2.30, 1 at 2.34 and 1 at 2.41 Å) and 8 Ni at 2.52 to 2.81 Å. Si1 has 11 Ni at 2.29 to 2.68 Å. Si2 and Si3 have 10 Ni at 2.25 to 2.54 Å. Si4 has 9 Ni at 2.32 to 2.41 Å. Si5 has 10 Ni at 2.30 to 2.45 Å. The shortest Si–Si distance is 3.48 Å.", "Formation energy: −0.420 eV per atom, from ferromagnetic fcc Ni (space group Fm-3m) and Si (space group Fd-3m).", "Magnetism: no moments. No lower state came from starting with parallel spins.", "Band gap (optB88-vdW): none, so it is a metal. The density of states at the Fermi level, averaged over about 0.1 eV, is 0.61 per eV per atom."]}, "run_times": {"this_calculation": ["The learned potential PET-OMat, first guess at the structure, which DFT may not use (43 atoms): 7 s on 4 vCPUs (AMD EPYC).", "VASP, optB88-vdW single point, 4 runs (43 atoms): from 8.8 min (75 k-points, light settings) to 20 min (144 k-points) on 32 vCPUs, summing to 50 min.", "The learned potential PET-OMat, finite-difference Hessian to precondition DFT's relaxation (43 atoms): 13 s on 4 vCPUs (AMD EPYC).", "VASP, optB88-vdW relaxation (43 atoms, 75 k-points, 3 steps): 31 min on 32 vCPUs (AMD EPYC).", "VASP, optB88-vdW single point with band energies (43 atoms, 144 k-points, bands at 38 k-points): 43 min on 32 vCPUs (AMD EPYC).", "Together these used 66 vCPU-hours."]}}